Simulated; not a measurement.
{"formula": "LaZnGa4", "space_group": "Cmcm", "property": "relaxed structure and formation energy", "method": {"name": "r²SCAN", "program": "dft", "known_error": "On alloys and other crystals with few anions or none in our tests, it missed measured formation enthalpies by 0.05 eV per atom and volumes by 1.5% on average. Its competing phases and elements may have used any of our builds. Put on one zero, their energies agreed within 0.13 meV per atom in nine of ten, but about one magnetic run in fifty ended in another state."}, "notes": ["A learned potential took the relaxation's first steps, and DFT finished it. No distortion of lower symmetry was looked for, except any that an order of spins or orbitals brings, so the crystal may be unstable against one.", "The hull is built from a list of measured and predicted phases of these elements, in the same method. Most of those were relaxed by a learned potential and then loosely by DFT, which in a few left the potential's cell as it was.", "The states at the Fermi level are averaged over about 0.1 eV.", "A label such as Ga1 counts that element's sites, in the structure's order.", "The formation energy is relative to double hcp La, hcp Zn and α-Ga.", "Our list of phases has no other structure of this formula, so none was compared."], "structure": {"cell": {"a": 4.304, "b": 16.438, "c": 6.68}, "sites": [["La", "4c", 0, 0.3891, 0.25], ["Zn", "4c", 0, 0.7311, 0.25], ["Ga", "4a", 0, 0, 0], ["Ga", "4c", 0, 0.5744, 0.25], ["Ga", "8f", 0, 0.1765, 0.0581]], "relaxed_in": "r²SCAN", "before_relaxation": {"source": "a calculated one from the Alexandria database", "space_group": "Cmcm", "cell": {"a": 4.304, "b": 16.647, "c": 6.772}, "sites": [["La", "4c", 0, 0.3899, 0.25], ["Zn", "4c", 0, 0.7331, 0.25], ["Ga", "4a", 0, 0, 0], ["Ga", "4c", 0, 0.5752, 0.25], ["Ga", "8f", 0, 0.1749, 0.0573]]}}, "values": {"formation_energy_eV_per_atom": -0.386, "energy_above_hull_meV_per_atom": 107, "cohesive_energy_eV_per_atom": 3.18, "band_gap_eV": 0.0, "states_at_fermi_level_per_eV_per_atom": 0.34, "unenhanced_sommerfeld_coefficient_mJ_per_K2_per_mol_of_atoms": 0.8, "density_g_per_cm3": 6.79, "volume_Å3_per_atom": 19.69, "magnetic_order": "none", "dimensions_of_bonding": 3, "is_polar": false, "nearest_neighbours_Å": {"Ga–Ga": 2.56, "Zn–Ga": 2.56, "La–Ga": 3.05}, "neighbours": {"La": "11 Ga at 3.05 to 3.39 Å and 2 Zn at 3.37 Å", "Zn": "7 Ga (2 at 2.56, 1 at 2.58 and 4 at 2.66 Å) and 2 La at 3.37 Å", "Ga1": "6 Ga (2 at 2.93 and 4 at 2.99 Å) and 4 La at 3.28 Å", "Ga2": "1 Zn at 2.58 Å, 8 Ga (4 at 2.99 and 4 at 3.01 Å) and 3 La (1 at 3.05 and 2 at 3.39 Å) [distorted cuboctahedron]", "Ga3": "3 Zn (1 at 2.56 and 2 at 2.66 Å), 4 Ga (1 at 2.56, 1 at 2.93 and 2 at 3.01 Å) and 2 La at 3.17 Å"}, "lowest_mixture_of_other_formulas": [{"formula": "LaZnGa3", "space_group": "I4mm", "share_of_atoms": 0.505, "formation_energy_eV_per_atom": -0.589, "structure_is_from": "Alexandria"}, {"formula": "LaGa6", "space_group": "C2/m", "share_of_atoms": 0.424, "formation_energy_eV_per_atom": -0.419, "structure_is_from": "our own calculations"}, {"formula": "LaZn13", "space_group": "Fm-3c", "share_of_atoms": 0.071, "formation_energy_eV_per_atom": -0.249, "structure_is_from": "the Materials Project"}], "energy_above_that_mixture_meV_per_atom": 107}, "notes_on_the_results": {"notes": ["No lower state came from starting with parallel spins."]}, "run_times": {"relaxation_and_ground_state": ["The learned potential PET-MAD, first guess at the structure, which DFT may not use (12 atoms): 9 s on 4 vCPUs (AMD EPYC).", "r²SCAN single point, 5 runs (12 atoms): from 9 s (160 k-points, light settings) to 19 s (360 k-points) on 4 vCPUs (Intel Xeon), summing to 74 s.", "r²SCAN relaxation, 2 runs (12 atoms): 15 s (162 k-points, 6 steps) and 40 s (360 k-points, 5 steps) on 16 vCPUs (Intel Xeon).", "r²SCAN single point with band energies (12 atoms, 200 k-points, bands at 190 k-points): 16 s on 16 vCPUs (Intel Xeon).", "Together these used 24 vCPU-minutes."]}}